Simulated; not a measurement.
{"formula": "HgPdF5", "space_group": "C2/c", "property": "altermagnetism and spin splitting", "method": {"name": "r²SCAN", "program": "dft", "known_error": "Its classing of a given order agreed with a second analysis for all 137 antiferromagnets in our tests, so it is as sure as the calculated order and structure."}, "notes": ["The values leave out spin–orbit coupling.", "The remaining notes are on the crystal's structure and ground state.", "r²SCAN can choose the wrong magnetic order, or give one to a crystal that really has none."], "caution": "The crystal's structure or ground state is in some doubt; see the notes after the results.", "values": {"is_altermagnet": false, "largest_spin_moment_within_a_sphere_μB": 0.48, "best_other_order_less_best_altermagnet_meV_per_magnetic_atom": -1.7}, "structure": {"cell": {"a": 8.727, "b": 6.187, "c": 8.27, "beta": 113.98}, "sites": [["Hg", "4e", 0, 0.4698, 0.25], ["Pd", "4a", 0, 0, 0], ["F", "4e", 0, 0.0852, 0.25], ["F", "8f", 0.0705, 0.2999, 0.993], ["F", "8f", 0.2286, 0.1036, 0.6313]], "relaxed_in": "r²SCAN", "starting_structure": "a calculated one from the Alexandria database"}, "ground_state": {"method": "r²SCAN", "program": "dft", "energy_above_hull_meV_per_atom": 32, "magnetic_order": "antiferromagnetic"}, "notes_on_the_results": {"notes": ["In the calculated order, spins are opposed in all of the Pd–Pd pairs at 4.13 Å and in all at 5.35 Å. The real crystal's pattern can be another.", "It isn't an altermagnet, since a translation takes one spin's atoms to the other's, which makes the two spins' bands the same at every k-point. Of the orders that were searched, the best altermagnet lies 1.7 meV per Pd higher. That compares the best order of each sort on the structure and k-points of the search's rougher runs, and so leaves out what each gains by relaxing.", "The remaining notes are on the crystal's structure and ground state.", "Without a U, the gap in r²SCAN of a compound with moments on an open d shell can be several times too narrow."]}}